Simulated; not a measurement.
{"formula": "La2Ni6GaSi", "space_group": "C2/m", "property": "plasma frequency and Fermi velocity", "method": {"name": "r²SCAN", "program": "The DFT code and BoltzTraP2 26.3.1", "known_error": "In our tests on 28 metals, its plasma frequencies missed the measured ones by 13% in the median and were mostly too high, most of all in the magnets Fe and FeSn, at 1.7 and 2.6 times the measured."}, "notes": ["BoltzTraP2 interpolated the bands from 7430 irreducible k-points. The sums over the Fermi surface are at 300 K, without spin–orbit coupling. The plasma frequency is Drude's, unscreened. All electrons are taken to have one mean free path λ, which isn't calculated. Correlations that make electrons heavier are left out."], "values": {"plasma_frequency_eV": 2.68, "rms_fermi_velocity_1e5_m_per_s": 2.59, "resistivity_times_mean_free_path_1e-16_ohm_m2": 19.3, "lowest_plasma_frequency_eV": 2.52, "highest_plasma_frequency_eV": 2.97, "resistivity_times_mean_free_path_along_best_axis_1e-16_ohm_m2": 16.4, "resistivity_times_mean_free_path_along_worst_axis_1e-16_ohm_m2": 21.8}, "structure": {"cell": {"a": 11.266, "b": 4.991, "c": 7.838, "beta": 131.35}, "sites": [["La", "4i", 0.2472, 0, 0.7963], ["Ni", "4i", 0.2506, 0, 0.4055], ["Ni", "8j", 0.026, 0.25, 0.2828], ["Ga", "2a", 0, 0, 0], ["Si", "2d", 0, 0.5, 0.5]], "relaxed_in": "r²SCAN", "starting_structure": "a calculated one from the Alexandria database"}, "ground_state": {"method": "r²SCAN", "program": "dft", "energy_above_hull_meV_per_atom": 67, "magnetic_order": "none"}, "notes_on_the_results": {"notes": ["The plasma frequency is 2.97 eV along c, 2.54 along b and 2.52 normal to the bc plane, with a root mean square of 2.68. On their own k-mesh, these sums have 0.68 states per eV and atom at the Fermi level.", "The resistivity times λ is 16.4 × 10⁻¹⁶ Ω m² at 2° from c, 20.5 along b and 21.8 at 2° from the normal to the bc plane, with a harmonic mean of 19.3."]}, "run_times": {"this_property": ["r²SCAN single point with band energies, 17 runs (10 atoms, 288 k-points): from 15 s (bands at 320 k-points) to 38 s (bands at 1,061 k-points) on 16 vCPUs (AMD EPYC), summing to 8.1 min.", "BoltzTraP2, band interpolation and Boltzmann transport, 4 runs (10 atoms, 6 bands): from 4 s (137 irreducible k-points) to 33 s (2,461 irreducible k-points) on 4 vCPUs (Intel Xeon), summing to 48 s.", "BoltzTraP2, band interpolation and Boltzmann transport (10 atoms, 6 bands, 7,430 irreducible k-points): 2.4 min on 32 vCPUs (AMD EPYC).", "Together these used 3.5 vCPU-hours."]}}